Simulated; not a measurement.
{"formula": "MoNiPt6", "space_group": "P4/mmm", "property": "Bader charges", "method": {"name": "r²SCAN, with Bader's analysis of the density", "program": "our DFT code", "known_error": "In our tests on over 100 crystals, our DFT code's and VASP's mean charges of an element differed by 0.01 e in the median, and by about 0.3 e at most, in perchlorates, where our DFT code's match a calculation with all the electrons."}, "notes": ["Sites are numbered by element in the order of the structure's list, and are given only where an element's atoms differ by 0.05 e or more.", "A Bader charge is not an oxidation state: in a salt it's usually smaller, and in an alloy it also counts how the atoms share the space.", "Our own script averages the atoms' charges, and gives any maximum of the density on a bond between two like atoms of a non-metal or metalloid to those atoms.", "Electrons between the atoms, as in an electride, count as an atom's unless the density has a maximum there.", "The values leave out spin–orbit coupling.", "The remaining notes are on the crystal's structure and ground state.", "r²SCAN can give a metal moments that are too large, or that the real one lacks, and can choose the wrong order."], "structure": {"cell": {"a": 3.902, "c": 7.769}, "sites": [["Mo", "1a", 0, 0, 0], ["Ni", "1b", 0, 0, 0.5], ["Pt", "1c", 0.5, 0.5, 0], ["Pt", "1d", 0.5, 0.5, 0.5], ["Pt", "4i", 0, 0.5, 0.249]], "relaxed_in": "r²SCAN", "starting_structure": "a calculated one from the Alexandria database"}, "values": {"mean_charges_e": {"Mo": 1.31, "Ni": 0.51, "Pt": -0.3}, "charges_of_unlike_sites_e": {"Pt1": -0.38, "Pt2": -0.25, "Pt3": -0.3}, "mean_basin_volumes_Å3": {"Mo": 11.9, "Ni": 10.3, "Pt": 16.0}}, "ground_state": {"method": "r²SCAN", "program": "our DFT code", "energy_above_hull_meV_per_atom": 13, "magnetic_order": "ferrimagnetic"}, "run_times": {"this_property": ["Our DFT code, r²SCAN single point with Bader charges (16 atoms, 400 k-points, spin-polarised): 57 s on 16 vCPUs (AMD EPYC)."]}}